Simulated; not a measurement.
{"material": "amorphous Sn₆₉Ga₁₄Si₁₁In₆ oxide", "family": "amorphous oxide semiconductors", "design": {"base": "Sn", "second": "In", "second_percent": 6, "third": "Si", "third_percent": 11, "fourth": "Ga", "fourth_percent": 14}, "nominal_atomic_percent": {"Ga": 4.83, "In": 2.07, "O": 65.52, "Si": 3.79, "Sn": 23.79}, "method": "One cell of this glass, which learned potentials quenched from the melt and DFT then relaxed. One cell's values scatter about the glass's. Springs kept the hot anions from pairing. So fast a quench leaves more disorder than a real glass has, and the composition may really crystallise or unmix. VASP then calculated the cells in r²SCAN+rVV10 at one k-point, without spin. A cell counts as relaxed if no force is over 0.15 eV/Å. A learned potential proposes how the ions follow a strain or a field, and directions in which it slides are pinned. That can leave one cell's modulus a fifth too high. The moduli are Voigt's averages, an upper bound. Neighbours are counted within 1.32 times the cation's usual distance to its three nearest anions, and their means are over the cations. The mean bond length averages each kind of bond's median. The formation energy is from the elements' crystals and molecules, whose runs had their own cutoff and k-meshes, with no correction. The electrons' responses are plain r²SCAN's. ε∞ is from our DFT code, by perturbation theory on a 3×3×3 mesh, with the cells as VASP had relaxed them. The ions' part of κ is VASP's, with Born charges from a finite field at one k-point. The spectrum is VASP's, of independent electrons on a 3×3×3 mesh, with the empty bands raised by HSE06's shift. Tauc's line is fitted where α is 30,000 to 200,000 per cm, and no gap is given where it ends well below the cells' lowest transitions. The index is at 633 nm, from our DFT code's ε∞, with that spectrum's dispersion.", "check_against_measurements": {"summary": "Against measurements on dense films and bulk glasses of oxides and oxynitrides, this method's mean error, and its root-mean-square error in a change, were: density 1% low and 5% (45 cases); Young's modulus 18% low and 21% (29 cases); index 1% high and 3% (34 cases); dielectric constant κ 3% low and 37% (76 cases); Tauc gap 13% low and 23% (31 cases, and 1 with no value). Over amorphous materials of all sorts, they were 1% high and 2% for 50 bond lengths, and 1% high and 13% for 53 coordination numbers. No formation energy or thermal conductivity was compared. Those cases had ε∞ from VASP's finite field at one k-point, so the index and κ with our DFT code's ε∞ haven't been compared with measurements.", "properties": {"density": {"bar": "met", "least_change_taken_as_resolved": "12%"}, "Young's modulus": {"bar": "missed, with an error in a change of 21% (23% among films), against a bar of 11% and 64% for predicting no change", "least_change_taken_as_resolved": "26%"}, "refractive index": {"bar": "missed, with an error in a change of 4.1% among films, against a bar of 3.5% and 19% for predicting no change", "least_change_taken_as_resolved": "7%"}, "dielectric constant κ": {"bar": "missed, with an error in a change of 37% (45% among films), against a bar of 15% and 90% for predicting no change", "least_change_taken_as_resolved": "57%"}, "mean bond length": {"bar": "missed, with an error in a change of 2.7% among films, against a bar of 2% and 22% for predicting no change", "least_change_taken_as_resolved": "4%"}, "mean coordination number": {"bar": "missed, with an error in a change of 13% (15% among films), against a bar of 10% and 69% for predicting no change", "least_change_taken_as_resolved": "17%"}}}, "atoms_in_the_cell": {"Ga": 5, "In": 3, "O": 66, "Si": 4, "Sn": 23}, "density_g_per_cm3": 5.948, "youngs_modulus_gpa": 113.793, "mean_coordination": 5.514, "mean_bond_length_angstrom": 2.018, "formation_energy_ev_per_atom": -1.901, "static_dielectric_constant": 14.95, "refractive_index": 2.028, "bulk_modulus_gpa": 104.449, "shear_modulus_gpa": 43.155, "electronic_dielectric_constant": 3.942, "hse06_gap_between_levels_at_gamma_ev": 2.617, "failures": [], "structure_from_the_learned_potential": {"cubic_cell_side_angstrom": 10.898, "positions_angstrom": {"Ga": [[2.848, 10.739, 6.134], [5.407, 9.469, 8.209], [6.408, 0.09, 3.398], [7.151, 6.945, 9.062], [7.695, 5.954, 2.98]], "In": [[9.049, 8.738, 3.287], [0.094, 4.504, 6.34], [5.753, 8.135, 4.57]], "O": [[9.446, 0.645, 5.025], [7.548, 8.02, 10.617], [1.633, 0.179, 2.064], [7.381, 1.589, 3.115], [3.679, 9.625, 7.491], [5.395, 9.819, 10.097], [9.547, 10.685, 2.492], [9.213, 2.509, 0.925], [3.337, 1.695, 9.573], [9.247, 5.804, 6.23], [8.168, 2.919, 8.491], [1.591, 6.822, 0.658], [9.193, 8.641, 5.74], [1.694, 4.483, 9.439], [7.246, 1.183, 10.556], [4.275, 7.037, 3.371], [10.138, 6.449, 10.348], [1.503, 2.931, 7.116], [2.008, 10.116, 10.321], [2.618, 9.573, 4.716], [0.461, 6.085, 7.617], [3.968, 8.801, 1.429], [0.044, 1.651, 9.251], [5.699, 0.595, 8.215], [9.29, 0.226, 7.645], [10.008, 8.359, 1.29], [9.839, 2.81, 6.272], [2.701, 7.308, 8.767], [8.646, 7.896, 8.431], [0.123, 4.483, 1.781], [4.536, 4.882, 8.848], [7.082, 5.278, 9.958], [5.394, 2.991, 7.229], [5.488, 3.091, 10.324], [1.411, 7.112, 4.485], [6.312, 4.798, 2.542], [5.205, 6.813, 0.485], [7.38, 3.906, 5.632], [1.35, 1.018, 5.242], [4.175, 7.294, 5.893], [8.963, 3.797, 3.496], [0.968, 8.625, 6.546], [0.2, 8.408, 8.982], [2.56, 5.298, 2.749], [9.473, 6.692, 3.287], [6.443, 9.321, 6.678], [3.177, 2.534, 3.673], [4.433, 0.912, 1.244], [6.98, 7.756, 2.556], [6.867, 5.655, 7.425], [0.179, 9.353, 4.012], [3.598, 4.791, 6.111], [7.384, 9.688, 4.299], [1.588, 0.098, 7.572], [9.341, 10.621, 10.569], [3.923, 4.738, 0.741], [5.495, 7.6, 8.568], [4.824, 10.26, 3.819], [8.701, 5.11, 1.4], [6.798, 10.318, 1.664], [0.087, 2.316, 2.96], [2.027, 2.726, 0.699], [4.075, 1.252, 6.068], [6.848, 1.132, 5.858], [1.416, 4.312, 4.734], [7.069, 6.41, 4.825]], "Si": [[7.664, 5.437, 5.983], [5.547, 1.465, 6.838], [9.515, 3.737, 1.97], [1.304, 8.638, 4.936]], "Sn": [[3.44, 6.691, 1.516], [6.47, 3.921, 8.571], [5.951, 4.866, 0.666], [3.04, 5.997, 4.591], [10.432, 6.408, 1.482], [10.113, 7.566, 7.091], [0.221, 0.446, 3.574], [1.573, 1.096, 10.554], [2.771, 2.931, 5.575], [1.721, 3.453, 2.634], [6.02, 8.616, 0.878], [4.189, 6.377, 7.631], [1.981, 9.249, 8.515], [9.478, 8.576, 10.274], [8.379, 2.42, 4.809], [5.219, 0.941, 10.319], [0.149, 1.359, 6.993], [8.311, 0.756, 1.341], [1.083, 6.316, 9.568], [3.473, 10.489, 2.361], [8.907, 1.328, 9.341], [8.123, 10.278, 6.134], [3.332, 3.672, 10.078]]}}, "structure_relaxed_by_dft": {"cubic_cell_side_angstrom": 10.863, "positions_angstrom": {"Ga": [[2.83, 10.684, 6.084], [5.388, 9.439, 8.188], [6.377, 0.13, 3.42], [7.136, 6.921, 9.028], [7.698, 5.909, 2.979]], "In": [[8.999, 8.712, 3.241], [0.101, 4.487, 6.311], [5.746, 8.132, 4.562]], "O": [[9.403, 0.652, 4.996], [7.523, 8.032, 10.564], [1.594, 0.208, 2.019], [7.347, 1.631, 3.104], [3.666, 9.577, 7.441], [5.346, 9.781, 10.083], [9.493, 10.667, 2.46], [9.186, 2.498, 0.901], [3.304, 1.651, 9.554], [9.208, 5.779, 6.217], [8.152, 2.925, 8.469], [1.589, 6.796, 0.661], [9.189, 8.629, 5.71], [1.664, 4.451, 9.406], [7.204, 1.181, 10.507], [4.304, 7.036, 3.367], [10.097, 6.426, 10.305], [1.518, 2.918, 7.105], [2.015, 10.043, 10.304], [2.593, 9.56, 4.612], [0.489, 6.069, 7.572], [3.933, 8.786, 1.463], [0.068, 1.63, 9.255], [5.674, 0.574, 8.187], [9.25, 0.246, 7.628], [9.989, 8.344, 1.273], [9.809, 2.8, 6.263], [2.692, 7.28, 8.752], [8.624, 7.867, 8.379], [0.159, 4.485, 1.768], [4.498, 4.846, 8.813], [7.061, 5.261, 9.948], [5.373, 2.974, 7.226], [5.463, 3.068, 10.303], [1.427, 7.081, 4.384], [6.282, 4.757, 2.568], [5.202, 6.797, 0.499], [7.322, 3.893, 5.622], [1.321, 1.021, 5.209], [4.143, 7.286, 5.89], [8.948, 3.808, 3.511], [0.989, 8.569, 6.47], [0.193, 8.404, 8.924], [2.626, 5.264, 2.753], [9.474, 6.67, 3.297], [6.439, 9.26, 6.661], [3.166, 2.462, 3.645], [4.384, 0.899, 1.262], [7.001, 7.729, 2.53], [6.827, 5.64, 7.412], [0.162, 9.325, 3.946], [3.625, 4.754, 6.06], [7.363, 9.669, 4.285], [1.565, 0.064, 7.523], [9.303, 10.588, 10.532], [3.904, 4.741, 0.716], [5.464, 7.574, 8.567], [4.802, 10.257, 3.864], [8.696, 5.069, 1.409], [6.753, 10.303, 1.679], [0.052, 2.341, 2.888], [2.032, 2.726, 0.707], [4.052, 1.243, 6.047], [6.816, 1.123, 5.829], [1.405, 4.263, 4.701], [7.039, 6.402, 4.814]], "Si": [[7.623, 5.423, 5.972], [5.523, 1.452, 6.818], [9.546, 3.688, 1.99], [1.287, 8.601, 4.858]], "Sn": [[3.438, 6.687, 1.516], [6.449, 3.904, 8.566], [5.929, 4.845, 0.689], [3.07, 5.993, 4.577], [10.397, 6.39, 1.476], [10.095, 7.541, 7.051], [0.177, 0.468, 3.554], [1.565, 1.046, 10.613], [2.775, 2.911, 5.551], [1.741, 3.452, 2.624], [5.999, 8.602, 0.882], [4.174, 6.359, 7.621], [1.986, 9.216, 8.492], [9.45, 8.56, 10.226], [8.342, 2.425, 4.807], [5.178, 0.934, 10.299], [0.157, 1.359, 6.992], [8.248, 0.772, 1.333], [1.076, 6.284, 9.538], [3.429, 10.465, 2.42], [8.899, 1.351, 9.336], [8.103, 10.242, 6.12], [3.303, 3.639, 10.044]]}}, "run_times": ["r²SCAN response to a field in our DFT code, 4 runs (96 to 101 atoms): 26 to 32 s each on one H100."]}